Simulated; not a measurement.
{"material": "amorphous Hf₅₁Al₃₄La₁₅ oxide", "nominal_atomic_percent": {"Al": 12.34, "Hf": 18.51, "La": 5.44, "O": 63.7}, "how_its_cells_were_made": "The learned potential PET-MAD-S 1.6 cooled 6 melts of about 101 atoms (starting temperature 4200 to 4500 K) at 92 to 98 K/ps, with its pressure corrected to DFT's, to 45% of their starting temperature, and then to 300 K in a few ps. VASP, in r²SCAN+rVV10 without spin, then relaxed each glass's atoms and volume at 0 K. Springs kept the hot anions from pairing. So fast a quench leaves more disorder than a real glass has, and the composition may really crystallise or unmix.", "cells": 6, "density": {"method": "The volume that VASP's r²SCAN+rVV10 gave after the learned potential's quench.", "known_error": "It was 4% from the measured density (root mean square) in 45 oxide glasses and dense films.", "g_per_cm3": 7.25}, "thermal_conductivity": {"method": "Calculated by the harmonic theory of Allen and Feldman, in r²SCAN+rVV10 without spin, by our plane-wave PAW DFT code. That relaxed each cell's atoms again at its volume, to 0.003 eV/Å, and found its force constants by perturbation theory, at 500 eV and Γ. They were interpolated to 4×4×4 wavevectors, with the long-ranged forces of the Born charges. A mode's diffusivity sums its couplings to the others by the heat flux, and we gave that sum's delta function a Gaussian's standard deviation of 1.2 meV, which is four spacings of the lower half of the modes. The modes have Bose–Einstein statistics, and the structure is frozen at every temperature. Anharmonicity, the long free paths of sound waves, any electrons' heat and a film's interfaces are left out.", "known_error": "It usually reads low, and it failed its check on films. For about 55 bulk oxide glasses at room temperature, it gave a median 0.8 of the measured value, and 0.65 to 1.1 for eight in ten. About a quarter of those were measured as diffusivities, which we multiplied by our own heat capacities. For 19 oxide and nitride films the median was 0.8 too, but that range was 0.5 to 1.6, and it predicted the changes between one laboratory's films no better than assuming none. In–Zn and In–Ga–Zn oxides read 0.45 to 0.75, and no oxide of Hf or Zr could be checked. Other temperatures are nearly unchecked, and the cold values can be much lower still, as Si₃N₄'s was at 100 K.", "numerical_tests": "In tests on three to fourteen oxide cells each, other k-points, a higher cutoff or HSE06 moved the value at 300 K by under 2%. Twice the atoms moved Al₂O₃'s by 2%, and SiO₂'s by −1 ± 8%. VASP's force constants, with our own sum, agreed within 3% in two cells.", "at_300_k_w_per_m_k": 0.797, "its_standard_error_over_the_cells": 0.009, "by_cell_at_300_k_w_per_m_k": {"1": 0.799, "2": 0.792, "3": 0.837, "4": 0.785, "5": 0.777, "6": 0.789}, "thermal_diffusivity_at_300_k_mm2_per_s": 0.325, "by_temperature_w_per_m_k": {"100 K": 0.364, "150 K": 0.519, "200 K": 0.64, "250 K": 0.731, "300 K": 0.797, "400 K": 0.881, "500 K": 0.928, "600 K": 0.957}}, "minimum_thermal_conductivity": {"method": "Cahill and Pohl's formula, for comparison, with the speeds of sound from Voigt's averages of VASP's r²SCAN+rVV10 elastic constants. For those a learned potential proposed how the ions follow a strain.", "known_error": "For about 75 oxides and nitrides, the value at 300 K was a median 1.0 times the measured one, and 0.7 to 1.6 for eight in ten. Such cells' Young's moduli average about a fifth under the measured ones, so the speeds are probably a tenth low.", "longitudinal_and_transverse_speeds_km_per_s": [5.22, 2.76], "at_300_k_w_per_m_k": 0.99, "at_high_temperature_w_per_m_k": 1.1}, "thermodynamics": {"method": "Our harmonic sums over the same r²SCAN+rVV10 modes of our DFT code, at constant volume.", "known_error": "They weren't checked against measurements. They leave out anharmonicity, expansion, the glass transition and the configurational entropy.", "heat_capacity_j_per_g_k": {"100 K": 0.135, "150 K": 0.205, "200 K": 0.262, "250 K": 0.306, "300 K": 0.339, "400 K": 0.382, "500 K": 0.406, "600 K": 0.421}, "vibrational_entropy_at_300_k_j_per_k_and_mole_of_atoms": 18.9, "zero_point_energy_mev_per_atom": 72.2}, "vibrations": {"method": "Our sums over the same harmonic r²SCAN+rVV10 modes and Allen–Feldman diffusivities of our DFT code, with the cells pooled. A participation ratio is 1 where all atoms share a mode's energy equally.", "known_error": "They weren't checked against measurements. In four cells of various glasses, VASP's wavenumbers agreed within about 5 cm⁻¹ (root mean square). So small a cell describes the lowest band poorly, and overstates a localised mode's participation ratio.", "columns": ["per cent of the modes", "their mean diffusivity in mm²/s", "per cent of the conductivity at 300 K", "their mean participation ratio at Γ", "per cent of the infrared intensity at Γ, by the Born charges of every cell"], "by_wavenumber_per_cm": {"0 to 50": [1.5, 0.819, 5.0, 0.12, 0.2], "50 to 100": [7.5, 0.456, 14.1, 0.19, 0.9], "100 to 150": [9.0, 0.35, 12.9, 0.23, 1.7], "150 to 200": [8.0, 0.304, 9.6, 0.32, 4.1], "200 to 250": [7.4, 0.285, 8.1, 0.39, 6.1], "250 to 300": [7.2, 0.304, 8.0, 0.39, 9.3], "300 to 350": [6.9, 0.309, 7.3, 0.39, 8.5], "350 to 400": [7.0, 0.298, 6.7, 0.36, 8.1], "400 to 450": [6.6, 0.312, 6.2, 0.36, 10.7], "450 to 500": [6.8, 0.298, 5.7, 0.34, 11.3], "500 to 550": [6.3, 0.293, 4.7, 0.33, 11.3], "550 to 600": [5.4, 0.284, 3.6, 0.31, 6.7], "600 to 650": [4.7, 0.274, 2.7, 0.28, 6.1], "650 to 700": [4.1, 0.262, 2.0, 0.28, 4.3], "700 to 750": [4.0, 0.244, 1.6, 0.23, 3.7], "750 to 800": [3.5, 0.214, 1.1, 0.2, 2.4], "800 to 850": [2.7, 0.16, 0.6, 0.12, 2.7], "850 to 900": [1.0, 0.14, 0.2, 0.08, 1.4], "900 to 950": [0.2, 0.1, 0.0, 0.05, 0.4], "950 to 1000": [0.1, 0.028, 0.0, 0.02, 0.2]}}, "dielectric_response": {"method": "Perturbation theory in r²SCAN+rVV10 by our DFT code, on a shifted 2×2×2 mesh, with the ions' part from the harmonic modes at Γ. One soft mode can dominate that part in a cell, so these are medians over every cell.", "known_error": "These weren't themselves checked against measurements. In 356 oxide cells both constants were a median 2% above those of a method in VASP, whose static constant erred by about 25% against measured oxides. That one was 1.6 to 1.8 times too high for five of nine films with much La or Zr, and only 0.4 to 0.6 of the four highest measured constants, those of Nb₂O₅, SrTa₂O₆, LaLuO₃ and a bismuth borate.", "electronic_dielectric_constant": 3.88, "static_dielectric_constant": 17.1, "mean_born_charges_e": {"Al": 2.91, "Hf": 4.79, "La": 4.2, "O": -2.31}}, "run_times": ["r²SCAN+rVV10 relaxation, perturbation theory with a field and Allen–Feldman sums in our DFT code, 6 runs (99 to 102 atoms): 603 to 819 s each on 16 vCPUs (AMD EPYC)."]}